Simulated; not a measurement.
{"formula": "VMnSi", "space_group": "P-62m", "property": "plasma frequency and Fermi velocity", "method": {"name": "r²SCAN", "program": "The DFT code and BoltzTraP2 26.3.1", "known_error": "In our tests on 28 metals, its plasma frequencies missed the measured ones by 13% in the median and were mostly too high, most of all in the magnets Fe and FeSn, at 1.7 and 2.6 times the measured."}, "notes": ["BoltzTraP2 interpolated the bands from 414 irreducible k-points. The sums over the Fermi surface are at 300 K, without spin–orbit coupling, averaged over magnetic domains. The plasma frequency is Drude's, unscreened. All electrons are taken to have one mean free path λ, which isn't calculated. Correlations that make electrons heavier are left out.", "These are the figures of the magnetic order that is given, and can change much with that order.", "The remaining notes are on the crystal's structure and ground state.", "A non-collinear magnetic order, of which none was calculated, may be lower.", "r²SCAN can give a metal moments that are too large, or that the real one lacks, and can choose the wrong order."], "caution": "The crystal's structure or ground state is in some doubt; see the notes after the results.", "values": {"plasma_frequency_eV": 1.71, "rms_fermi_velocity_1e5_m_per_s": 1.44, "resistivity_times_mean_free_path_1e-16_ohm_m2": 26.9, "lowest_plasma_frequency_eV": 1.47, "highest_plasma_frequency_eV": 2.11, "resistivity_times_mean_free_path_along_best_axis_1e-16_ohm_m2": 20.3, "resistivity_times_mean_free_path_along_worst_axis_1e-16_ohm_m2": 32.1}, "structure": {"cell": {"a": 6.351, "c": 3.284}, "sites": [["V", "3f", 0.4073, 0, 0], ["Mn", "3g", 0.7423, 0, 0.5], ["Si", "1a", 0, 0, 0], ["Si", "2d", "1/3", "2/3", 0.5]], "relaxed_in": "r²SCAN", "starting_structure": "a calculated one from the Alexandria database"}, "ground_state": {"method": "r²SCAN", "program": "dft", "energy_above_hull_meV_per_atom": 41, "magnetic_order": "antiferromagnetic"}, "notes_on_the_results": {"notes": ["The plasma frequency is 1.47 eV in the ab plane and 2.11 along c, with a root mean square of 1.71. On their own k-mesh, these sums have 0.69 states per eV and atom at the Fermi level.", "The resistivity times λ is 32.1 × 10⁻¹⁶ Ω m² in the ab plane and 20.3 along c, with a harmonic mean of 26.9.", "The remaining notes are on the crystal's structure and ground state.", "In its magnetic order, a distortion strains the crystal by up to 0.2% and shifts atoms by up to 0.02 Å, which is averaged out in the structure that is given."]}, "run_times": {"this_property": ["r²SCAN single point with band energies, 5 runs (18 atoms, 396 k-points, spin-polarised): from 65 s (bands at 176 k-points) to 3.2 min (bands at 320 k-points) on 16 vCPUs, summing to 8.8 min.", "BoltzTraP2, band interpolation and Boltzmann transport, 3 runs (18 atoms): from 8 s (22 bands, 66 irreducible k-points) to 9 s (24 bands, 176 irreducible k-points) on 4 vCPUs (Intel Xeon), summing to 25 s.", "Together these used 2.4 vCPU-hours."]}}